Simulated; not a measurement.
{"formula": "SrGe(PO4)2", "space_group": "C2/c", "property": "dielectric response", "method": {"name": "r²SCAN perturbation theory, at 0 K", "program": "dft", "known_error": "In our tests against measurements, in r²SCAN, electronic permittivities of main-group and closed-shell compounds were typically 4% too high (65 crystals), and static ones under 20 were 4% off (85, mostly measured at room temperature)."}, "notes": ["The indices and the reflectance, at normal incidence, hold well below the gap and above the vibrations, and the polarisability is by Clausius and Mossotti's relation. A single permittivity is a mean over directions, and the single index and the reflectance follow from the mean electronic permittivity. The principal indices are listed lowest first, and the birefringence is their spread.", "Tensors have x along a and y in the plane of a and b, and a Born tensor is that of the atom at its site's listed position, with a row for each direction of the field. An element's sites are numbered in the structure's order.", "The listed frequencies are harmonic, at Γ and transverse, with each degenerate set given once. Stability away from Γ wasn't calculated.", "The remaining notes are on the crystal's structure and ground state.", "The gap in r²SCAN is typically 20 to 30% too narrow, by our tests."], "structure": {"cell": {"a": 16.241, "b": 5.077, "c": 7.898, "beta": 115.28}, "sites": [["Sr", "4e", 0, 0.6979, 0.25], ["Ge", "4c", 0.25, 0.25, 0], ["P", "8f", 0.1473, 0.2411, 0.263], ["O", "8f", 0.0524, 0.2731, 0.1097], ["O", "8f", 0.1505, 0.0219, 0.8683], ["O", "8f", 0.1645, 0.4723, 0.404], ["O", "8f", 0.2252, 0.2345, 0.2043]], "relaxed_in": "r²SCAN", "starting_structure": "a measured one from the Crystallography Open Database"}, "values": {"static_permittivity": 8.05, "electronic_permittivity": 2.79, "ionic_permittivity": 5.26, "refractive_index": 1.67, "principal_refractive_indices": [1.658, 1.675, 1.68], "birefringence": 0.022, "reflectance_below_the_gap": 0.063, "electronic_polarisability_Å3_per_formula_unit": 13.1, "static_permittivity_tensor": [[6.92, 0, -0.22], [0, 9.86, 0], [-0.22, 0, 7.38]], "electronic_permittivity_tensor": [[2.76, 0, 0.02], [0, 2.82, 0], [0.02, 0, 2.79]], "born_charges_e": [{"site": "Sr", "mean": 2.57, "tensor": [[2.78, 0, 0.35], [0, 2.38, 0], [0.12, 0, 2.54]]}, {"site": "Ge", "mean": 4.25, "tensor": [[3.86, -0.01, -0.76], [0.01, 4.52, 0.14], [0.29, -0.18, 4.38]]}, {"site": "P", "mean": 3.6, "tensor": [[3.47, -0.08, 0.29], [-0.03, 3.86, 0.04], [-0.51, -0.11, 3.46]]}, {"site": "O1", "mean": -1.64, "tensor": [[-1.66, 0.19, -0.47], [0.15, -1.31, 0.06], [-0.33, 0.09, -1.94]]}, {"site": "O2", "mean": -1.83, "tensor": [[-1.41, 0.04, -0.14], [0.07, -2.5, -0.78], [-0.17, -0.77, -1.58]]}, {"site": "O3", "mean": -1.82, "tensor": [[-1.37, -0.06, -0.17], [-0.03, -2.37, -0.87], [-0.17, -0.84, -1.74]]}, {"site": "O4", "mean": -1.72, "tensor": [[-2.36, 0.02, 0.7], [0.02, -1.13, -0.01], [0.97, 0.03, -1.66]]}], "infrared_active_frequencies_cm-1": [101, 102, 123, 149, 169, 171, 200, 216, 232, 249, 263, 296, 300, 315, 320, 328, 386, 424, 443, 461, 502, 513, 543, 543, 585, 591, 670, 701, 955, 960, 986, 1009, 1074, 1075, 1134, 1150], "permittivity_that_each_adds": [0.45, 0.76, 0.0, 0.0, 0.86, 0.15, 0.04, 0.04, 0.24, 0.01, 0.13, 0.02, 0.91, 0.47, 0.02, 0.04, 0.01, 0.04, 0.17, 0.01, 0.02, 0.03, 0.09, 0.0, 0.01, 0.01, 0.09, 0.0, 0.27, 0.0, 0.08, 0.0, 0.12, 0.0, 0.15, 0.0], "other_optical_frequencies_cm-1": [68, 120, 130, 144, 151, 158, 188, 225, 230, 237, 283, 286, 303, 337, 396, 432, 433, 464, 499, 544, 563, 569, 579, 649, 669, 925, 931, 978, 996, 1053, 1147, 1183, 1206], "highest_polar_longitudinal_frequency_cm-1": 1230}, "ground_state": {"method": "r²SCAN", "program": "dft", "energy_above_hull_meV_per_atom": 0, "magnetic_order": "none"}, "notes_on_the_results": {"notes": ["Of the 5.26 that the ions add to the mean permittivity, 0.91 comes from the vibration at 300 cm⁻¹ (kinetic energy 49% O and 48% Ge), 0.86 from that at 169 cm⁻¹ (60% Sr and 32% O) and 0.76 from that at 102 cm⁻¹ (69% Sr and 16% O). The lowest vibration that adds 0.1 or more is at 101 cm⁻¹ (71% Sr, 12% Ge and 12% O), and adds 0.45. The polar vibrations' mean frequency, weighted by what each adds and taken over inverse squares, is 172 cm⁻¹.", "The lowest optical vibration's kinetic energy is 73% Sr and 25% O, and the highest one's 58% O and 42% P.", "The structure's symmetry forbids piezoelectricity."]}, "run_times": {"this_property": ["r²SCAN DFPT Γ-point phonons, permittivity and Born charges with their ground state (24 atoms, 36 k-points, further k-points of its own for the field's response): 62 s on 16 vCPUs (AMD EPYC)."]}}